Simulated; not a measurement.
{"formula": "CaAl2O4", "space_group": "P2_1/m", "property": "vacancy", "of": {"defect": "Ca vacancy", "charge": 0}, "method": {"name": "r²SCAN supercell, relaxed in a fixed cell", "program": "dft", "known_error": "In 25 pure metals the vacancy's energy was 0.3 eV from the measured one on average and up to 1.1 eV off, and five vacancies other than O's in compounds with a gap were 0.2 to 1.1 eV too low; no alloy or metallic compound was checked, and of magnetic compounds only two oxides, whose O vacancies were 0.3 and 0.9 eV too high."}, "notes": ["It is in a supercell of 112 atoms that repeats every 11.0 Å.", "In the compound the chemical potential of Ca is at most its element's, and wherever it is lower, the vacancy costs less by as much.", "Only the neutral defect was calculated, though in a crystal with a gap a charged one may cost less.", "The remaining notes are on the crystal's structure and ground state.", "The gap in r²SCAN is typically 20 to 30% too narrow, by our tests."], "caution": "Some of these results are doubtful; see the notes after them.", "structure": {"cell": {"a": 5.559, "b": 3.762, "c": 7.052, "beta": 101.4}, "sites": [["Ca", "2e", 0.2312, 0.25, 0.4282], ["Al", "2e", 0.3464, 0.25, 0.8712], ["Al", "2e", 0.8442, 0.25, 0.8877], ["O", "2e", 0.0424, 0.25, 0.6969], ["O", "2e", 0.1433, 0.25, 0.0746], ["O", "2e", 0.5568, 0.25, 0.6934], ["O", "2e", 0.6421, 0.25, 0.0715]], "relaxed_in": "r²SCAN", "starting_structure": "a calculated one from the Materials Project"}, "values": {"formation_energy_with_its_atom_put_in_its_element_eV": 9.82, "the_same_with_no_atom_moved_eV": 11.23, "element_as": "fcc Ca (space group Fm-3m)", "change_of_net_moment_muB": null}, "ground_state": {"method": "r²SCAN", "program": "dft", "energy_above_hull_meV_per_atom": 0, "magnetic_order": "none"}, "notes_on_the_results": {"notes": ["Relaxing moves the nearest atoms: 7 O by 0.02 to 0.13 Å outwards.", "It has no moment. A state with 1.4 μB lies 0.05 eV lower in this cell. It was set aside, since it lies higher once each has its estimated correction for band filling. That estimate is rough for such a vacancy, so its moment is unsure. The crystal's gap in r²SCAN is 5.70 eV, and the vacancy leaves 2.0 holes in the valence band or near it. Electrons or holes crowd the band of so small a cell, and an estimate of that, 0.33 eV, has been taken off the energy. Even so, the vacancy's energy can lie 0.5 eV from a lone one's.", "Many real oxides, nitrides and halides trap a hole on one or two anions beside a cation's vacancy, and a functional without exact exchange tends to spread it. So such a vacancy's empty levels may lie much deeper in the gap, and nothing here shows that it is a shallow acceptor.", "A learned potential (PET-OMat) gave DFT its first guess, and found no other low minimum by pushing the atoms around this vacancy. Four further starting structures for DFT had a new bond between two of the vacancy's anions. Those gave no clearly lower form."]}, "run_times": {"this_property": ["The learned potential PET-OMat, relaxations of a supercell with a vacancy (111 atoms, 1 defect position): 73 s on 16 vCPUs (AMD EPYC).", "r²SCAN relaxation in a fixed cell, 11 runs (9 k-points): from 37 s (111 atoms, 5 steps) to 2.8 min (111 atoms, spin-polarised, 6 steps) on 16 vCPUs (AMD EPYC), summing to 19 min.", "r²SCAN single point, 12 runs (111 atoms): from 32 s (9 k-points) to 1.7 min (9 k-points, spin-polarised) on 16 vCPUs (AMD EPYC), summing to 16 min.", "r²SCAN single point, 2 runs (14 atoms): 11 s (72 k-points) and 14 s (144 k-points) on 4 vCPUs (AMD EPYC).", "Together these used 9.7 vCPU-hours.", "Its runs, timed or not, include those on the perfect crystal, but not any shared ones behind its element's energy."]}}